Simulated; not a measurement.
{"formula": "KTbTeSe", "space_group": "R3m", "property": "relaxed structure and formation energy", "method": {"name": "r²SCAN+rVV10", "program": "our DFT code"}, "notes": ["A learned potential took the relaxation's first steps, and DFT finished it. No distortion of lower symmetry was looked for, except any that an order of spins or orbitals brings, so the crystal may be unstable against one.", "The values with spin–orbit coupling rest on a further run, with no atom moved. All the others leave it out. In our tests on six compounds, our DFT code and VASP differed by 0.01 eV per atom on average in the coupling's effect on the formation energy.", "The hull is built from a list of measured and predicted phases of these elements, in the same method. Most of those were relaxed by a learned potential and then loosely by DFT, which in a few left the potential's cell as it was.", "Our list of phases has no other structure of this formula, so none was compared.", "Tb is calculated as trivalent, with its 4f electrons held in the core, so their moment and levels are left out. Its PAW file is pslibrary's, regenerated with an added f projector that was set by agreement with VASP.", "Holding 4f in the core leaves false steps in formation energy from one lanthanide to the next. The energy above the hull mostly cancels these steps. A frozen 4f shell overstates the lanthanides' contraction. In our r²SCAN tests against measured cells, insulators' volumes were typically 2% too large with Pr or Nd and 1 to 2% too small with Dy to Tm, against 0.5% too large with Y, La or Lu.", "The gap in r²SCAN+rVV10 is typically 20 to 30% too narrow, by our tests.", "With spin–orbit coupling a gap in r²SCAN+rVV10 is usually too narrow, so it needn't be nearer the real one than the gap without.", "Its values with spin–orbit coupling are our DFT code's without it, plus the changes that VASP finds in r²SCAN, since our DFT code can't add it with our PAW files that hold 4f electrons in the core."], "values": {"formation_energy_eV_per_atom": -1.847, "energy_above_hull_meV_per_atom": 14, "band_gap_eV": 1.63, "gap_is_direct": false, "least_direct_gap_eV": 2.49, "density_g_per_cm3": 5.3, "volume_Å3_per_atom": 31.7, "magnetic_order_without_4f_moments": "none", "formation_energy_with_spin_orbit_eV_per_atom": -1.837, "band_gap_with_spin_orbit_eV": 1.37, "least_direct_gap_with_spin_orbit_eV": 2.37, "dimensions_of_bonding": 3, "is_polar": true, "nearest_neighbours_Å": {"Tb–Se": 2.91, "Tb–Te": 3.08, "K–Se": 3.31}, "neighbours": {"K": "3 Se at 3.31 Å and 3 Te at 3.44 Å [KSe₃Te₃ octahedron, angles 78 to 100°]", "Tb": "3 Se at 2.91 Å and 3 Te at 3.08 Å [TbSe₃Te₃ octahedron, angles 87 to 96°]", "Te": "3 Tb at 3.08 Å and 3 K at 3.44 Å", "Se": "3 Tb at 2.91 Å and 3 K at 3.31 Å"}, "lowest_mixture_of_other_formulas": [{"formula": "KTbSe2", "space_group": "R-3m", "share_of_atoms": 0.5, "formation_energy_eV_per_atom": -2.06, "structure_is_by_analogy": true}, {"formula": "KTbTe2", "space_group": "R-3m", "share_of_atoms": 0.5, "formation_energy_eV_per_atom": -1.663, "structure_is_by_analogy": true}], "energy_above_that_mixture_meV_per_atom": 14}, "structure": {"cell": {"a": 4.319, "c": 23.548}, "sites": [["K", "3a", 0, 0, 0], ["Tb", "3a", 0, 0, 0.4894], ["Te", "3a", 0, 0, 0.2327], ["Se", "3a", 0, 0, 0.7592]], "relaxed_in": "r²SCAN+rVV10", "before_relaxation": {"source": "a calculated one from the Open Quantum Materials Database", "space_group": "R3m", "cell": {"a": 4.363, "c": 23.983}, "sites": [["K", "3a", 0, 0, 0], ["Tb", "3a", 0, 0, 0.4901], ["Te", "3a", 0, 0, 0.2324], ["Se", "3a", 0, 0, 0.7609]]}}, "notes_on_the_results": {"notes": ["Through its 3 Te and 3 Se, Tb shares edges with 6 Tb. That count leaves out K.", "The formation energy is relative to bcc K, hcp Tb (taken without spin, though weak 5d moments would lower that metal by about 20 meV per atom in r²SCAN with 4f frozen), trigonal Te and trigonal Se.", "No moments survive from a start with parallel spins.", "The band gap is indirect, from Γ to the zone-boundary point k = (0, 0.5, 1). The least direct gap lies at the zone-boundary point k = (0, 0.5, 1). Here k is in the reciprocal axes of the conventional cell.", "In VASP's r²SCAN, the gap with spin–orbit coupling is 1.42 eV, against 1.68 eV without it. Its band edges weren't searched for again with spin–orbit coupling, so its gap with that may be too wide."], "on_the_method": {"known_error": "On compounds with a large volume per atom in our tests, it missed measured formation enthalpies by 0.06 eV per atom and volumes by 1.7% on average. Its competing phases and elements may have used any of our builds. Put on one zero, their energies agreed within 0.13 meV per atom in nine of ten, but about one magnetic run in fifty ended in another state."}}, "run_times": {"relaxation_and_ground_state": ["The learned potential PET-OMat, first guess at the structure, which DFT may not use (4 atoms): 7 s on 4 vCPUs (AMD EPYC).", "Our DFT code, r²SCAN+rVV10 single point, 2 runs (4 atoms): 15 s (338 k-points) and 16 s (81 k-points, spin-polarised) on 4 vCPUs (Intel Xeon).", "Our DFT code, r²SCAN+rVV10 relaxation (4 atoms, 81 k-points, 6 steps): 16 s on 4 vCPUs (Intel Xeon).", "Our DFT code, r²SCAN+rVV10 single point with band energies, 2 runs (4 atoms, 81 k-points): 14 s (bands at 51 k-points) and 14 s (bands at 8 k-points) on 4 vCPUs (Intel Xeon)."]}}